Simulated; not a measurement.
{"formula": "SrZnO2", "space_group": "I-42d", "property": "band gap under pressure", "method": {"name": "r²SCAN, from cells of slightly less and more volume with the shape and atoms relaxed, at 0 K", "program": "dft", "known_error": "In our tests of r²SCAN on nine mostly stiff crystals without moments, the gap's dE/d ln V was on average 1.0 eV from the measured one and its dE/dP 7 meV per GPa, though a soft crystal's error per GPa can be many times that."}, "notes": ["The remaining notes are on the crystal's structure and ground state.", "The gap in r²SCAN is typically 20 to 30% too narrow, by our tests."], "caution": "Some of these results are doubtful; see the notes after them.", "values": {"gap_slope_with_pressure_meV_per_GPa": 33.4, "gap_slope_with_log_volume_eV": -2.6, "least_direct_gap_slope_with_log_volume_eV": -2.6, "hydrostatic_bulk_modulus_GPa": 77.9}, "structure": {"cell": {"a": 5.712, "c": 6.971}, "sites": [["Sr", "4a", 0, 0, 0], ["Zn", "4b", 0, 0, 0.5], ["O", "8d", 0.3141, 0.25, 0.125]], "relaxed_in": "r²SCAN", "starting_structure": "a calculated one from the Alexandria database"}, "ground_state": {"method": "r²SCAN", "program": "dft", "energy_above_hull_meV_per_atom": 97, "band_gap_eV": 2.52, "magnetic_order": "none"}, "notes_on_the_results": {"notes": ["With 2% less and more volume (steps of 0.02 in ln V), and the shape and atoms relaxed, the pressure changes by +1.65 and −1.47 GPa, which is a bulk modulus of 77.9 GPa. Each 1% of volume changes a by 0.03% and c by 0.94%.", "The r²SCAN gap changes by +53 meV when squeezed and by −51 meV when stretched, so dE/d ln V is −2.60 eV and dE/dP is 33.4 meV per GPa.", "The gap stays direct, so the least direct gap has nearly the same slope.", "In this method a strain lowers the structure's energy, so it is mechanically unstable, and these results are for it with its symmetry kept.", "The remaining notes are on the crystal's structure and ground state.", "The crystal lies 97 meV per atom above another structure of this formula, a measured one (COD 1540012) in space group Pnma."]}, "run_times": {"this_property": ["r²SCAN relaxation in a fixed cell, 5 runs (8 atoms, 7×7×7 k-mesh): from 7 s (1 step) to 13 s (3 steps) on 4 vCPUs (AMD EPYC), summing to 47 s.", "r²SCAN single point with band energies, 3 runs (8 atoms): from 7 s (5×5×5 k-mesh, bands at 37 k-points) to 7 s (72 k-points, bands at 29 k-points) on 4 vCPUs (AMD EPYC), summing to 21 s.", "Together these used 4.5 vCPU-minutes."]}}